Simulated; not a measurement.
{"formula": "BaIrGe2", "space_group": "Cmcm", "property": "electric field gradients and quadrupole couplings", "method": {"name": "r²SCAN", "program": "dft", "known_error": "These runs use's own PAW data, which differ from the ground state's."}, "notes": ["The gradients are for atoms at rest. Vzz is the tensor's principal value of largest size. A coupling is the size of eQVzz/h, for the isotope's tabulated quadrupole moment Q (Stone, IAEA, INDC(NDS)-0833, 2021).", "Spin–orbit coupling is left out, which can move the gradients at and beside Ir. In our tests it moved some heavy elements' by next to nothing, and Bi's in Bi₂Se₃ by over half."], "caution": "Some of these results are doubtful; see the notes after them.", "structure": {"cell": {"a": 4.115, "b": 12.499, "c": 7.131}, "sites": [["Ba", "4c", 0, 0.055, 0.25], ["Ir", "4c", 0, 0.7834, 0.25], ["Ge", "8f", 0, 0.3254, 0.0522]], "relaxed_in": "r²SCAN", "starting_structure": "a calculated one from the Alexandria database"}, "values": {"sites": {"Ba": {"Vzz_1e21_V_per_m2": -12.6, "asymmetry": 0.65, "isotope": "137Ba", "quadrupole_coupling_size_MHz": 71.7, "highest_NQR_line_MHz": 38.3}, "Ir": {"Vzz_1e21_V_per_m2": 16.1, "asymmetry": 0.51, "Vzz_axis": "along b", "isotope": "191Ir", "quadrupole_coupling_size_MHz": 317, "highest_NQR_line_MHz": 165}, "Ge": {"Vzz_1e21_V_per_m2": 6.02, "asymmetry": 0.65, "isotope": "73Ge", "quadrupole_coupling_size_MHz": 28.5, "highest_NQR_line_MHz": 4.59}}}, "ground_state": {"method": "r²SCAN", "program": "dft", "energy_above_hull_meV_per_atom": 62, "magnetic_order": "none"}, "notes_on_the_results": {"notes": ["By Löwdin's projections in the DFT code, Ir's d orbitals hold 8.11 electrons, and dxy + dx²−y² − (dxz + dyz)/2 − dz² is −0.18, with z along the axis of Vzz. These counts move charge from anions to cations, so they compare only between sites with like neighbours, and to about 0.03 electron. A positive imbalance makes Vzz more positive, but uneven p orbitals, which aren't counted, often outweigh it.", "The gradient at Ir is less sure than the known error says.", "At Ba and Ge, a coarser mesh of k-points may change the gradient by up to a quarter, or by 0.04 × 10²¹ V/m² where it is small."]}, "run_times": {"this_property": ["r²SCAN single point with electric field gradients (8 atoms, 2,240 k-points): 2.0 min on 4 vCPUs (Intel Xeon).", "r²SCAN single point with electric field gradients on a coarser k-mesh as a check (8 atoms, 1,120 k-points): 56 s on 4 vCPUs (Intel Xeon).", "r²SCAN single point (8 atoms, 480 k-points): 33 s on 4 vCPUs (AMD EPYC).", "Together these used 14 vCPU-minutes."]}}